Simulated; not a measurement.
{"property": "capture of carriers at a defect's level", "host": "Hf₀.₅Zr₀.₅O₂ in hafnia's polar orthorhombic form, with Hf and Zr in alternate (001) planes", "formula": "HfZrO4", "space_group": "Pc", "defect": "N on a site of O next to N on a site of O", "symbol": "N_O–N_O", "level": "(+1/0)", "lies_on": "site 1 of O's 4 kinds (1 Hf and 2 Zr at a mean 2.11 Å in the crystal) and site 2 of O's 4 kinds (2 Hf and 1 Zr at a mean 2.11 Å in the crystal)", "method": "Every value is calculated by DFT, and not measured, in our plane-wave PAW DFT code. Each is under its method's name: the screened hybrid HSE06; DD-r²SCAN, which is r²SCAN with a share of 1/ε∞ = 0.205 of unscreened exact exchange; the middle-range hybrid HISS; or plain r²SCAN, whose gap is too narrow. The cell has 144 sites, on r²SCAN's lattice, with one mean-value k-point and smooth cutoffs centred on 510 eV (HSE06 and HISS) and 540 eV (DD-r²SCAN and r²SCAN). Each charge's start came from a search of many sites, shapes and spins in r²SCAN and HSE06, on an earlier build. HSE06 relaxed those starts. To find two states that a downhill path joins, one charge's structure is then given the other charge and relaxed. Each method relaxed both states at those spins, and followed each along the line through the minima, with closed shells kept unpolarised. Lower electronic states were searched for at both minima's structures, and not at the other points. The points take a looser SCF tolerance than the default, which moved a test's energy by under 0.2 meV. Where the carrier leaves its orbital on the defect, the difference of the two curves is extended as a straight line. Levels have Kumagai and Oba's correction (Phys. Rev. B 89, 195205), and count from that method's own band edges. The ions beyond the cell are added, as a second vibration that a point charge displaces, to the relaxation energies, Huang–Rhys factors, light, barriers and cross-sections. Cross-sections follow Alkauskas, Yan and Van de Walle (Phys. Rev. B 90, 075202), on each method's anharmonic curves. All take HSE06's electron–phonon coupling with the bands within 26 meV of the edge, uncorrected for the cell's charge, and a point charge's Sommerfeld factor at HSE06's harmonic mean mass. That analysis is by our own code. There is no spin–orbit coupling, dispersion term, vibrational entropy or narrowing of the gap by vibrations.", "lab_check": {"result": "This kind missed most of the marks that were set before it was compared with measurements. Only its levels passed. The figures are HSE06's, mostly for Si, Ge and GaN, and no gate oxide or silicon nitride was checked.", "levels": "Passed in HSE06 and DD-r²SCAN, and missed in the other two. 55 of 57 were found, and missed by 0.13 eV on average (10% of the gap), and by up to 0.67. DD-r²SCAN's missed by 0.13, HISS's by 0.18 and r²SCAN's by 0.28. Differences within a host missed by 0.14 eV, which is 90% of their mean size, though those over 0.2 eV had the right sign in 93% of pairs. The only three in oxides (Ga₂O₃ and ZnO) were all about 0.4 eV too shallow (34 to 71% of their depth). HSE06's gaps of GaN and AlN are 8% too narrow, and the other hybrids' 5 to 16% too wide. Oxides' gaps may be further off.", "relaxation_energies": "Missed. 20 were too large by 0.17 eV on average (53% of the measured mean), as an offset and not a factor, and the other hybrids' were larger still. In GaN about 0.07 eV of that comes from how the measured ones are defined. Changes within a host were good to 28%, and those over 0.1 eV had the right sign in 96% of pairs. Ten phonon energies were 37% too low, largely as they leave out the ions beyond the cell.", "light": "Missed. All 16 energies were too low, by 0.45 eV on average (17%; DD-r²SCAN's missed by 12% and HISS's by 11%) and by up to 1.3 in ZnO, though changes over 0.2 eV within a host all had the right sign. Ten widths in GaN were within 11% on average, but their order was unreliable.", "cross_sections": "Missed badly. 30 of 44 got a value. The 16 that release under three times their relaxation energy were off by a median factor of 10, and by up to 10⁵. The other 14 were off by a median factor of about 6,000, and by up to 10¹⁰ or more, nearly all too low, as were all 7 at attractive centres.", "barriers": "Missed. The cross-sections' own had a value for only 11, which missed by 0.02 eV on average, or as much as their size. Of the 16 classical barriers on the curves, 8 were under 0.1 eV, and the rest were 0.12 to 2.3 eV. So a high barrier or a small cross-section here doesn't show that the real capture is slow."}, "known_error": "A random sample, of 69 levels of 25 defects, was repeated in HSE06 in a cell about twice as large, at one k-point. In gaps over 2 eV the levels moved by 0.3% of the gap on average, the relaxation energies by 1.5% of their mean and the barriers by 5% of theirs. In narrower gaps those were 1.3%, 7% and 27%, the last mostly in a few cases. Cross-sections typically moved under twofold, but at worst by over 10⁵ (in Ge). By the later, fuller set of those repeats, about one in nine distances between the minima, and one in seven Huang–Rhys factors, moved by 10% or more. Searching 26 crossings in all coordinates changed their barriers by about 20% of their mean, and lowered 5 by over 0.1 eV. In a small cell, VASP's HSE06 repeated 172 sums of the two relaxation energies to 0.3% of their mean in the wider gaps, and to 0.5% in the narrower. In one more it ended in another electronic state, and was 55% higher. A barrier that rests on an extended curve is rough. Searching 61 defects again, with three times the random moves, found a lower state at 7 of their 183 stable charges (4%).", "definitions": "Q is the mass-weighted distance along the straight line from the higher charge's minimum (x = 0) to the lower's (x = 1). A charge's relaxation energy is its energy at the other's structure above its own minimum. Its phonon energy is from the cell's curvature along Q about that minimum, and its Huang–Rhys factor counts the phonons in its relaxation. A barrier on the curves is the least classical energy at which the two states meet, with the carrier at its band's edge. Tunnelling or a crossing off the line can make a real activation energy far lower, and a repulsive centre's field adds to it. Marcus's is (released − λ)²/4λ, for the mean relaxation energy λ, where the two are within twofold. A capture is inverted if it releases more than the final charge's relaxation energy. Light's energies are vertical ones, between the level and that band's edge. They're given where they lie in the gap and both charges keep the carrier on the defect, and don't show that it glows. A width is at half height, for a Gaussian. It takes one vibration along the line for all those in the cell, and so is narrower than they would give wherever soft and stiff ones both take part. A cross-section is for direct capture by many phonons alone, into one final structure, and is the coefficient over √(3kT/m), with the density-of-states mass. It leaves out capture through excited or hydrogen-like states, other vibrations, Auger capture and light, so a real one can be far larger. The carrier is taken to be in its band, though many oxides trap holes by themselves. A host's atom between the sites, with an empty site beside it, has sometimes just swung aside by about 1 Å, with its bonds whole. A small v is a vacancy.", "notes_with_values_in_HSE06_unless_they_name_another_method": ["In this host HSE06 traps a hole with no defect, about 0.35 eV from its band's edge. So a defect binds one only by as much as its level is deeper than that.", "Some of these results are doubtful; see the notes after them."], "band_gap_eV": {"HSE06": 5.62, "DD-r²SCAN": 6.33, "HISS": 6.49, "r²SCAN": 4.47}, "level_above_valence_band_eV": {"HSE06": 2.63, "DD-r²SCAN": 3.02, "HISS": 3.26, "r²SCAN": 1.85}, "distance_between_the_minima_u½Å": {"HSE06": 2.65, "DD-r²SCAN": 2.69, "HISS": 2.73, "r²SCAN": 2.57}, "longest_move_of_an_atom_Å": {"HSE06": 0.26, "DD-r²SCAN": 0.27, "HISS": 0.27, "r²SCAN": 0.25}, "part_of_each_relaxation_energy_from_ions_beyond_the_cell_eV": 0.29, "states": [{"charge": 1, "net_spin_μB": 1, "structure_in_HSE06": "One N lies 0.44 Å from a 3-fold site of O, with 1 N at 1.34 Å, 1 Hf at 2.14 Å, 2 Zr at 2.18 to 2.30 Å and 3 O at 2.64 to 2.72 Å. One N lies between the sites, with 1 N at 1.34 Å, 2 Hf at 2.10 to 2.15 Å, 2 O at 2.50 to 2.71 Å and 1 Zr at 2.59 Å. A 3-fold site of O is empty, 2.42 Å from the N and 1.12 Å from the N. Those two atoms are 1.34 Å apart.", "relaxation_energy_eV": {"HSE06": 1.33, "DD-r²SCAN": 1.38, "HISS": 1.45, "r²SCAN": 1.22}, "phonon_energy_meV": {"HSE06": 35, "DD-r²SCAN": 35, "HISS": 35, "r²SCAN": 35}, "Huang_Rhys_factor": {"HSE06": 33.0, "DD-r²SCAN": 35.0, "HISS": 36.0, "r²SCAN": 30.0}}, {"charge": 0, "net_spin_μB": 0, "structure_in_HSE06": "One N lies 0.34 Å from a 3-fold site of O, with 1 N at 1.47 Å, 2 Zr at 2.10 to 2.14 Å, 1 Hf at 2.12 Å and 1 O at 2.72 Å. One N lies between the sites, with 1 N at 1.47 Å, 2 Hf at 2.08 to 2.13 Å, 1 Zr at 2.26 Å and 2 O at 2.47 to 2.67 Å. A 3-fold site of O is empty, 2.51 Å from the N and 1.16 Å from the N. Those two atoms are 1.47 Å apart.", "relaxation_energy_eV": {"HSE06": 1.31, "DD-r²SCAN": 1.35, "HISS": 1.42, "r²SCAN": 1.2}, "phonon_energy_meV": {"HSE06": 37, "DD-r²SCAN": 38, "HISS": 39, "r²SCAN": 36}, "Huang_Rhys_factor": {"HSE06": 31.0, "DD-r²SCAN": 32.0, "HISS": 33.0, "r²SCAN": 29.0}}], "electron_capture": {"reaction": "N_O–N_O(+1) + e⁻ → N_O–N_O(0)", "centre": "attractive", "energy_released_eV": {"HSE06": 2.99, "DD-r²SCAN": 3.31, "HISS": 3.23, "r²SCAN": 2.62}, "Marcus's_barrier_eV": {"HSE06": 0.53, "DD-r²SCAN": 0.7, "HISS": 0.56, "r²SCAN": 0.41}, "emitted_light_eV": {"HSE06": 1.68, "DD-r²SCAN": 1.96, "HISS": 1.81, "r²SCAN": 1.41}, "its_width_at_0_K_eV": {"HSE06": 0.55, "DD-r²SCAN": 0.56, "HISS": 0.57, "r²SCAN": 0.53}, "absorbed_light_that_frees_the_carrier_eV": {"HSE06": 4.32, "DD-r²SCAN": 4.69, "HISS": 4.69, "r²SCAN": 3.84}, "doubts_on_the_cross_section": "An attractive centre often captures much faster through its hydrogen-like states.", "direct_multiphonon_cross_section_at_300_K_cm²": {"HSE06": 2.8e-20, "DD-r²SCAN": 3.6e-22, "HISS": 9.5e-21, "r²SCAN": 7.6e-19}, "its_range_among_the_hybrids_in_decades": 1.9, "in_HSE06": {"coupling_eV_per_u½Å": 0.017, "coupling_taken_at": "N_O–N_O(0)", "Sommerfeld_factor_at_300_K": 9.2, "coefficient_at_300_K_cm³_per_s": 2.4e-13, "cross_section_cm²": {"150 K": 4.8e-21, "450 K": 2.1e-19}, "its_activation_energy_near_300_K_eV": 0.11}}, "hole_capture": {"reaction": "N_O–N_O(0) + h⁺ → N_O–N_O(+1)", "centre": "neutral", "energy_released_eV": {"HSE06": 2.63, "DD-r²SCAN": 3.02, "HISS": 3.26, "r²SCAN": 1.85}, "barrier_rests_on_an_extended_curve_in": "HSE06, DD-r²SCAN, HISS and r²SCAN", "barrier_on_the_curves_eV": {"r²SCAN": 0.09}, "Marcus's_barrier_eV": {"HSE06": 0.32, "DD-r²SCAN": 0.5, "HISS": 0.58, "r²SCAN": 0.08}, "emitted_light_eV": {"HSE06": 1.3, "DD-r²SCAN": 1.64, "HISS": 1.81, "r²SCAN": 0.63}, "its_width_at_0_K_eV": {"HSE06": 0.56, "DD-r²SCAN": 0.57, "HISS": 0.59}, "absorbed_light_that_frees_the_carrier_eV": {"HSE06": 3.94, "DD-r²SCAN": 4.37, "HISS": 4.68, "r²SCAN": 3.06}, "direct_multiphonon_cross_section_at_300_K_cm²": {"HSE06": 1.5e-20, "DD-r²SCAN": 1.3e-22, "HISS": 1.8e-23, "r²SCAN": 1.4e-17}, "its_range_among_the_hybrids_in_decades": 2.9, "in_HSE06": {"coupling_eV_per_u½Å": 0.0026, "coupling_taken_at": "N_O–N_O(+1)", "Sommerfeld_factor_at_300_K": 1.0, "coefficient_at_300_K_cm³_per_s": 1.1e-13, "cross_section_cm²": {"150 K": 5e-21, "450 K": 5.5e-20}, "its_activation_energy_near_300_K_eV": 0.07}}, "agreement_between_methods": {"the_level_lies": {"in the gap's lower half": "HSE06, DD-r²SCAN and r²SCAN", "in the gap's upper half": "HISS"}, "the_lower_barrier_on_the_curves_is": {"the hole's": "HSE06, DD-r²SCAN and r²SCAN", "the electron's": "HISS"}, "the_electron's_capture_is": {"inverted": "HSE06, DD-r²SCAN, HISS and r²SCAN"}, "the_hole's_capture_is": {"inverted": "HSE06, DD-r²SCAN, HISS and r²SCAN"}, "range_of_λ_among_the_hybrids_as_percent_of_its_mean": 9}, "atoms_in_HSE06": {"orbital_that_takes_the_carrier": "By Löwdin's projections at x = 0.5 and one k-point, which can make like atoms differ, it has 37% on N2 (mostly p), 24% on N1 (mostly p), 15% on Zr2 (mostly d) and 5% on Zr1 (mostly d), and 1% on the half of the atoms that is furthest from the defect.", "bonds_and_near_distances_that_change_most_Å_from_+1_to_0": ["Zr2–N2 2.587 → 2.256", "Zr2–N1 2.298 → 2.138", "N1–N2 1.343 → 1.469", "Zr2–O9 2.115 → 2.233", "Zr2–O8 2.158 → 2.249", "Zr1–N1 2.180 → 2.102"], "columns": "atom | place at x = 0, in Å from the defect's middle | move to x = 1, in Å | moments at x = 0 and 1, in μB | Bader charges likewise", "nearest_atoms": ["N1 | -0.63 0.05 1.08 | -0.01 -0.03 0.10 | 0.26 0.00 | -0.99 -1.19", "N2 | 0.16 0.04 -0.01 | 0.17 -0.18 0.09 | 0.42 0.00 | -0.86 -1.15", "Hf1 | -1.45 -1.25 -0.41 | 0.05 0.04 0.04 | 0.02 0.00 | 2.65 2.65", "Hf2 | 1.47 1.74 -0.21 | -0.04 -0.07 0.03 | 0.03 0.00 | 2.73 2.73", "Zr1 | -1.60 1.65 2.20 | 0.01 -0.04 -0.03 | 0.05 0.00 | 2.72 2.70", "Zr2 | 1.05 -1.10 2.13 | -0.06 0.05 -0.10 | 0.09 0.00 | 2.70 2.62", "Zr3 | 1.09 -1.22 -3.06 | 0.00 0.00 0.00 | 0.00 0.00 | 2.71 2.71", "O1 | -0.21 -2.35 -1.69 | 0.01 0.01 0.00 | 0.00 0.00 | -1.40 -1.40", "O2 | 1.95 0.67 1.62 | 0.00 0.08 0.10 | 0.02 0.00 | -1.34 -1.35", "O3 | 2.95 0.54 -1.08 | 0.01 -0.01 0.02 | 0.00 0.00 | -1.39 -1.39", "O4 | -0.09 -2.53 0.89 | -0.05 -0.10 -0.01 | 0.01 0.00 | -1.39 -1.39", "O5 | -2.23 0.48 -1.21 | 0.02 0.02 0.02 | 0.01 0.00 | -1.38 -1.38", "O6 | -0.18 2.50 -1.58 | -0.01 0.00 0.00 | 0.01 0.00 | -1.40 -1.40", "O7 | 0.01 2.69 0.97 | -0.01 0.00 -0.01 | 0.00 0.00 | -1.37 -1.37", "O8 | 0.44 -0.07 3.93 | 0.00 0.00 0.05 | 0.01 0.00 | -1.38 -1.38", "O9 | 2.41 -2.08 3.43 | 0.02 0.01 -0.01 | 0.00 0.00 | -1.39 -1.39"]}, "curves_in_HSE06": {"columns": "x | Q in u½Å | the cell's energy in eV above its own minimum, of N_O–N_O(+1) | of N_O–N_O(0). Brackets mark a point that the curve leaves out, as one charge's electrons are changing their state there or before it, and a dash one that wasn't obtained.", "points": ["-1.66 | -4.40 | 2.584 | (5.685)", "-1.20 | -3.18 | 1.389 | 4.216", "-0.77 | -2.06 | 0.592 | 2.918", "-0.37 | -0.98 | 0.136 | 1.826", "0.00 | 0.00 | 0.000 | 1.022", "0.25 | 0.66 | 0.064 | 0.594", "0.50 | 1.33 | 0.260 | 0.273", "0.75 | 1.99 | 0.588 | 0.071", "1.00 | 2.65 | 1.045 | 0.000", "1.36 | 3.60 | 1.876 | 0.157", "1.69 | 4.48 | (2.857) | 0.625", "2.01 | 5.33 | – | 1.430", "2.32 | 6.15 | – | 2.636"]}, "host_crystal": {"primitive_cell_Å": ["0.0000 5.0511 0.0000", "-0.0077 0.0000 5.0781", "5.2654 0.0000 -0.0080"], "supercell_matrix": [[-2, 1, -1], [1, -2, -1], [-1, -2, 1]], "nearest_image_Å": 12.5, "means_over_directions_in_r²SCAN": {"optical_permittivity": 4.88, "static_permittivity": 23.6, "mean_longitudinal_optical_phonon_meV": 83}, "masses_of_one_band_and_valley_in_HSE06": {"electron": {"density_of_states": 1.8, "harmonic_mean": 1.8}, "hole": {"density_of_states": 2.5, "harmonic_mean": 1.7}}}, "notes_on_the_results": {"notes_with_values_in_HSE06_unless_they_name_another_method": ["This N_O–N_O(+1) lies 0.21 eV above the lowest that was found at that charge, which lies on site 1 of O's 4 kinds (1 Hf and 2 Zr at a mean 2.11 Å in the crystal) and site 1 of O's 4 kinds (1 Hf and 2 Zr at a mean 2.11 Å in the crystal). The level between the two charges' lowest states, which needs a change of site, is at 2.84 eV from the valence band's edge.", "In N_O–N_O(+1), N has left its site.", "In N_O–N_O(0), N has left its site.", "N_O–N_O(0) is never the lowest charge (a negative U), by at least 0.10 eV: +1 and -2 are equal at 2.74 eV from the valence band's edge, though their lowest states and its own aren't all on one kind of site."]}, "run_times": ["HSE06 relaxation and search for lower electronic states in our DFT code, 4 runs (144 atoms): 28 to 33 s each on one H100.", "HSE06 in our DFT code: both charges' relaxations, the points of both curves, and the searches for lower electronic states (144 atoms): 284 s on one H100.", "HSE06 relaxation of the perfect supercell, and band edges in the primitive cell, in our DFT code (144 atoms): 24 s on one H200.", "HSE06 electron–phonon couplings with the band edges in our DFT code (144 atoms): 152 s on one H100.", "DD-r²SCAN in our DFT code: both charges' relaxations, the points of both curves, and the searches for lower electronic states (144 atoms): 290 s on one H100.", "DD-r²SCAN relaxation of the perfect supercell, and band edges in the primitive cell, in our DFT code (144 atoms): 24 s on one H200.", "HISS in our DFT code: both charges' relaxations, the points of both curves, and the searches for lower electronic states (144 atoms): 325 s on one H100.", "HISS relaxation of the perfect supercell, and band edges in the primitive cell, in our DFT code (144 atoms): 34 s on one H200.", "r²SCAN in our DFT code: both charges' relaxations, the points of both curves, and the searches for lower electronic states (144 atoms): 1,470 s on 32 vCPUs (AMD EPYC 9755).", "r²SCAN relaxation of the perfect supercell, and band edges in the primitive cell, in our DFT code (144 atoms): 17 s on 32 vCPUs (AMD EPYC)."]}